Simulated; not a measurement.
{"formula": "Mg2Pb", "space_group": "Fm-3m", "property": "effective masses", "method": {"name": "r²SCAN without spin–orbit coupling or phonons, as the bare bands' conductivity masses, averaged over each edge's carriers at 300 K", "program": "The DFT code and BoltzTraP2 26.3.1", "known_error": "In our tests on two lead chalcogenides, of whose gaps spin–orbit coupling takes much, masses without it were about four times the measured ones or more."}, "notes": ["The distance to the next band is the least at one k-point, among the states within 0.1 eV of the edge.", "Spin–orbit coupling splits a degenerate valence top, and in our tests on nine cubic crystals made the holes' density-of-states mass 1.8 times lighter.", "The remaining notes are on the crystal's structure and ground state.", "Without spin–orbit coupling, the gap in r²SCAN of a compound of Pb, Bi or Po can be far wider than the real one, as it is in PbTe and Bi₂Te₃.", "With spin–orbit coupling a gap in r²SCAN is usually too narrow, so it needn't be nearer the real one than the gap without."], "caution": "Some of these results are doubtful; see the notes after them.", "structure": {"cell": {"a": 6.83}, "sites": [["Mg", "8c", 0.25, 0.25, 0.25], ["Pb", "4a", 0, 0, 0]], "relaxed_in": "r²SCAN", "starting_structure": "a measured one from the Crystallography Open Database"}, "values": {"electron_mass_mₑ": 0.25, "electron_density_of_states_mass_mₑ": 1.3, "effective_density_of_conduction_states_at_300_K_per_cm3": 3.7e+19, "conduction_bottom_at": "X", "distance_to_the_next_conduction_band_eV": 0.0, "hole_mass_mₑ": 0.23, "hole_density_of_states_mass_mₑ": 1.2, "effective_density_of_valence_states_at_300_K_per_cm3": 3.1e+19, "valence_top_at": "Γ", "distance_to_the_next_valence_band_eV": 0.0}, "measured": ["Measured: electron mass 0.04 m_e.", "Measured: hole mass 0.35 m_e."], "ground_state": {"method": "r²SCAN", "program": "dft", "energy_above_hull_meV_per_atom": 0, "magnetic_order": "none"}, "notes_on_the_results": {"notes": ["Spin–orbit coupling, which is left out, takes much of HSE06's gap, so the real masses may be far from these, and even several times lighter.", "Three bands meet at the valence top.", "With spin–orbit coupling HSE06 leaves little or no gap, so the real crystal may be a semimetal without these band edges."]}, "run_times": {"this_property": ["r²SCAN single point with band energies, 6 runs (3 atoms, 7×7×7 k-mesh): from 5 s (bands at 35 k-points) to 9 s (bands at 320 k-points) on 4 vCPUs (AMD EPYC), summing to 38 s.", "BoltzTraP2, band interpolation and Boltzmann transport (3 atoms, 5 bands, 647 irreducible k-points): 35 s on 4 vCPUs (AMD EPYC).", "Together these used 4.9 vCPU-minutes."]}}